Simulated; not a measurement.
{"formula": "Cs2ThBr5Cl", "space_group": "I4mm", "property": "phonon spectrum", "method": {"name": "harmonic phonons by finite displacements in r²SCAN+rVV10", "program": "The DFT code for the forces and phonopy 4.13 for the interpolation, with our own scripts for the force constants and sums", "known_error": "In our tests of r²SCAN on insulators without moments, the highest optical frequency at Γ, without any longitudinal shift, was typically 1.3% from the measured one (91 crystals) and the entropy at 298 K 1.2% (62), with nine in ten within about 6 and 4%, but one soft polar mode was 30% too low."}, "notes": ["The force constants are from frozen waves at 4 distinct wavevectors, on a superlattice that is at least 15 Å across.", "The LO–TO splitting is from Born charges and ε∞ found by perturbation theory with r²SCAN.", "The optical frequencies at Γ are without the shift of the longitudinal modes.", "The sums over the modes are given whether or not the crystal survives to each temperature, and leave out anharmonicity and thermal expansion.", "An instability between the calculated wavevectors could be missed, as could a weak one to a uniform strain.", "The Debye temperature is that of a Debye spectrum with the same mean frequency, and can lie far from the usual one, which rests on the sound waves.", "The dispersion's lines are in the reciprocal axes of the conventional cell, and run from Γ up to the wave that doubles the primitive cell. A point with * is interpolated, which is least sure for the lowest branches, and can make a real mode imaginary. At ζ = 0 the longitudinal modes have their shift for that direction.", "Wavevectors q are in the reciprocal axes of the conventional cell.", "The vibrations are calculated without spin–orbit coupling, which can shift them with such heavy atoms.", "The remaining notes are on the crystal's structure and ground state.", "The gap of a halide in r²SCAN+rVV10 is typically 25 to 35% too narrow, by our tests.", "With spin–orbit coupling a gap in r²SCAN+rVV10 is usually too narrow, so it needn't be nearer the real one than the gap without."], "caution": "Some of these results are doubtful; see the notes after them.", "values": {"has_imaginary_modes": null, "highest_frequency_cm-1": 289, "optical_frequencies_at_gamma_cm-1": [9, 9, 22, 40, 40, 45, 47, 47, 50, 55, 60, 60, 79, 81, 81, 85, 93, 93, 156, 166, 191, 191, 195, 275], "highest_longitudinal_frequency_at_gamma_cm-1": 289, "frequencies_at_zone_boundary_cm-1": {"q = (1/2, 1/2, 0)": [17, 29, 30, 33, 37, 40, 45, 46, 48, 54, 56, 57, 59, 60, 61, 72, 74, 77, 80, 89, 97, 163, 175, 191, 192, 195, 275], "q = (1/2, 0, 1/2)": [19, 21, 32, 33, 37, 41, 42, 46, 48, 48, 49, 50, 51, 61, 66, 74, 76, 79, 86, 89, 96, 163, 171, 184, 188, 206, 279], "q = (0, 0, 1)": [24, 30, 30, 37, 37, 43, 44, 44, 47, 54, 54, 57, 58, 61, 61, 75, 75, 77, 88, 88, 88, 156, 182, 191, 192, 192, 280]}, "dispersion_cm-1": {"(ζ, 0, 0)": {"ζ = 0": [0, 0, 0, 9, 10, 22, 41, 42, 45, 47, 50, 54, 55, 60, 60, 79, 81, 85, 87, 93, 98, 156, 166, 191, 195, 210, 274], "ζ = 1/2*": [20, 27, 31, 31, 38, 39, 41, 42, 45, 50, 50, 53, 54, 58, 66, 75, 77, 79, 85, 90, 96, 163, 170, 184, 192, 207, 276], "ζ = 1": [24, 30, 30, 37, 37, 43, 44, 44, 47, 54, 54, 57, 58, 61, 61, 75, 75, 77, 88, 88, 88, 156, 182, 191, 192, 192, 280]}, "(ζ, ζ, 0)": {"ζ = 0": [0, 0, 0, 9, 10, 22, 41, 42, 45, 47, 50, 54, 55, 60, 60, 79, 81, 85, 87, 93, 98, 156, 166, 191, 195, 210, 274], "ζ = 1/4*": [14, 19, 19, 29, 32, 36, 40, 43, 44, 48, 49, 53, 57, 61, 61, 78, 80, 81, 82, 94, 95, 161, 170, 191, 192, 203, 275], "ζ = 1/2": [17, 29, 30, 33, 37, 40, 45, 46, 48, 54, 56, 57, 59, 60, 61, 72, 74, 77, 80, 89, 97, 163, 175, 191, 192, 195, 275]}, "(0, 0, ζ)": {"ζ = 0": [0, 0, 0, 9, 9, 22, 41, 41, 45, 47, 47, 55, 59, 60, 60, 81, 81, 85, 88, 93, 93, 156, 168, 191, 191, 200, 289], "ζ = 1/2*": [20, 20, 23, 30, 30, 31, 41, 41, 44, 47, 47, 56, 57, 61, 61, 79, 79, 83, 86, 90, 90, 156, 174, 192, 192, 197, 285], "ζ = 1": [24, 30, 30, 37, 37, 43, 44, 44, 47, 54, 54, 57, 58, 61, 61, 75, 75, 77, 88, 88, 88, 156, 182, 191, 192, 192, 280]}}, "density_of_states": {"bin_width_cm-1": 20, "percent_of_modes": [3, 18, 28, 16, 13, 0, 0, 1, 6, 9, 2, 0, 0, 3, 1]}, "mean_frequency_cm-1": 87, "mean_frequency_by_element_cm-1": {"Cs": 44, "Th": 104, "Br": 91, "Cl": 134}, "debye_temperature_of_the_mean_frequency_K": 166, "widest_gap_cm-1": 64, "branch_groups": [{"branches": 21, "range_cm-1": [0, 98], "kinetic_energy_percent": {"Br": 52, "Cs": 29}}, {"branches": 5, "range_cm-1": [156, 211], "kinetic_energy_percent": {"Br": 80, "Th": 19}}, {"branches": 1, "range_cm-1": [275, 289], "kinetic_energy_percent": {"Cl": 87, "Th": 12}}], "zero_point_energy_meV_per_atom": 16.1, "vibrational_free_energy_meV_per_atom": {"50 K": 13, "100 K": 2, "200 K": -36, "298 K": -86, "600 K": -282, "1000 K": -603}, "vibrational_entropy_J_per_K_mol_atoms": {"50 K": 14.7, "100 K": 27.8, "200 K": 43.6, "298 K": 53.2, "600 K": 70.4, "1000 K": 83.1}, "isochoric_heat_capacity_J_per_K_mol_atoms": {"50 K": 16.3, "100 K": 21.3, "200 K": 23.8, "298 K": 24.4, "600 K": 24.8, "1000 K": 24.9}, "isochoric_specific_heat_at_298_K_J_per_g_K": 0.235, "mean_on_site_force_constant_N_per_m": {"Cs": 16, "Th": 229, "Br": 55, "Cl": 57}, "rms_displacement_along_one_axis_at_298_K_Å": null, "rms_displacement_along_one_axis_at_0_K_Å": null, "rms_displacement_by_axis_at_298_K_Å": null}, "structure": {"cell": {"a": 7.837, "c": 10.956}, "sites": [["Cs", "4b", 0, 0.5, 0], ["Th", "2a", 0, 0, 0.2479], ["Br", "2a", 0, 0, 0.5063], ["Br", "8c", 0.2557, 0.2557, 0.2512], ["Cl", "2a", 0, 0, 0.0048]], "relaxed_in": "r²SCAN+rVV10", "starting_structure": "a calculated one from the Alexandria database"}, "ground_state": {"method": "r²SCAN+rVV10", "program": "dft", "energy_above_hull_meV_per_atom": 10, "magnetic_order": "none"}, "notes_on_the_results": {"notes": ["The zone's boundary is listed only where a wave doubles the cell. The softest mode there has 78% of its kinetic energy on Br and 20% on Cl. Cl moves furthest.", "A mode at Γ or on the zone's boundary is too soft, beside the calculation's noise, to be sure of its frequency or that it's real, so the displacements are unsettled and may be far off, and the sums at 50 to 200 K are less sure than the rest."]}, "run_times": {"this_property": ["r²SCAN+rVV10 single point, 13 runs (9 atoms, 32 k-points): 11 to 26 s each on 4 vCPUs (Intel Xeon), summing to 4.5 min.", "r²SCAN+rVV10 single point, 31 runs (18 atoms, 16 k-points): 8 to 20 s each on 16 vCPUs (Intel Xeon), summing to 6.0 min.", "r²SCAN DFPT permittivity and Born charges with their ground state (9 atoms, 3×3×3 k-mesh, further k-points of its own for the field's response): 15 s on 4 vCPUs (Intel Xeon).", "phonopy, phonon spectrum and thermal properties from given force constants (9 atoms): 3 s on 4 vCPUs (AMD EPYC).", "phonopy, phonon density of states from given force constants (9 atoms): 2 s on 4 vCPUs (AMD EPYC).", "phonopy, phonon dispersion from given force constants (9 atoms): 2 s on 4 vCPUs (AMD EPYC).", "Together these used 1.9 vCPU-hours."]}}